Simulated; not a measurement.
{"formula": "Rh3Sn", "space_group": "P6_3/mmc", "property": "Bader charges", "method": {"name": "r²SCAN, with Bader's analysis of the density", "program": "our DFT code", "known_error": "In our tests on over 100 crystals, our DFT code's and VASP's mean charges of an element differed by 0.01 e in the median, and by about 0.3 e at most, in perchlorates, where our DFT code's match a calculation with all the electrons."}, "notes": ["A Bader charge is not an oxidation state: in a salt it's usually smaller, and in an alloy it also counts how the atoms share the space.", "Our own script averages the atoms' charges, and gives any maximum of the density on a bond between two like atoms of a non-metal or metalloid to those atoms.", "Electrons between the atoms, as in an electride, count as an atom's unless the density has a maximum there.", "The values leave out spin–orbit coupling."], "caution": "The crystal's structure or ground state is in some doubt; see the notes after the results.", "structure": {"cell": {"a": 5.593, "c": 4.463}, "sites": [["Rh", "6h", 0.8371, 0.6742, 0.25], ["Sn", "2c", "1/3", "2/3", 0.25]], "relaxed_in": "r²SCAN", "starting_structure": "a calculated one from the Materials Project"}, "values": {"mean_charges_e": {"Rh": -0.29, "Sn": 0.88}, "mean_basin_volumes_Å3": {"Rh": 15.4, "Sn": 14.3}}, "ground_state": {"method": "r²SCAN", "program": "our DFT code", "energy_above_hull_meV_per_atom": 21, "magnetic_order": "none"}, "notes_on_the_results": {"notes": ["The remaining notes are on the crystal's structure and ground state.", "The crystal lies 21 meV per atom above another structure of this formula, one from our own calculations in space group I4/mmm."]}, "run_times": {"this_property": ["Our DFT code, r²SCAN single point with Bader charges (8 atoms, 891 k-points): 22 s on 4 vCPUs (Intel Xeon)."]}}